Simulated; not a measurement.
{"formula": "Ba2Au7Ga", "space_group": "P-4m2", "property": "Mössbauer parameters", "of": {"nucleus": "197Au"}, "method": {"name": "r²SCAN", "program": "dft", "known_error": "Those of linear gold(I) were 11 to 38% too small, and those of square-planar gold(III) up to 1.9 mm/s off, most of all where the measured one is near zero."}, "notes": ["Spin–orbit coupling is left out, which can move the gradients at and beside Au. In our tests it moved some heavy elements' by next to nothing, and Bi's in Bi₂Se₃ by over half.", "The line was fitted to shifts from −1.47 to +2.45 mm/s, so one outside that range may be further off."], "values": {"sites": {"Au1": {"isomer_shift_mm_per_s": null, "quadrupole_splitting_mm_per_s": 0.99, "Vzz_1e21_V_per_m2": 9.37, "asymmetry": 0, "Vzz_axis": "along c"}, "Au2": {"isomer_shift_mm_per_s": null, "quadrupole_splitting_mm_per_s": 1.22, "Vzz_1e21_V_per_m2": 11.5, "asymmetry": 0, "Vzz_axis": "along c"}, "Au3": {"isomer_shift_mm_per_s": null, "quadrupole_splitting_mm_per_s": 1.34, "Vzz_1e21_V_per_m2": 12.6, "asymmetry": 0, "Vzz_axis": "along c"}, "Au4": {"isomer_shift_mm_per_s": null, "quadrupole_splitting_mm_per_s": -1.29, "Vzz_1e21_V_per_m2": -11.7, "asymmetry": 0.46, "Vzz_axis": "along c (towards a neighbouring Au)"}, "Au5": {"isomer_shift_mm_per_s": null, "quadrupole_splitting_mm_per_s": -1.74, "Vzz_1e21_V_per_m2": -16.4, "asymmetry": 0.16, "Vzz_axis": "along c (towards a neighbouring Au)"}}}, "structure": {"cell": {"a": 4.687, "c": 11.063}, "sites": [["Ba", "2g", 0, 0.5, 0.2428], ["Au", "1a", 0, 0, 0], ["Au", "1b", 0.5, 0.5, 0], ["Au", "1c", 0.5, 0.5, 0.5], ["Au", "2g", 0, 0.5, 0.6195], ["Au", "2g", 0, 0.5, 0.8622], ["Ga", "1d", 0, 0, 0.5]], "relaxed_in": "r²SCAN", "starting_structure": "a calculated one from the Alexandria database"}, "ground_state": {"method": "r²SCAN", "program": "dft", "energy_above_hull_meV_per_atom": 68, "magnetic_order": "none"}, "notes_on_the_results": {"notes": ["The parameters are for atoms at rest. Velocities are for the γ ray of 77.3 keV. The splitting has the sign of eQVzz, for the ground level's tabulated quadrupole moment Q of +547 mb (Stone, IAEA, INDC(NDS)-0833, 2021). A site's number counts its element's sites in the structure's order.", "At Au1 the isomer shift comes out as +3.06 mm/s.", "At Au2 the isomer shift comes out as +3.00 mm/s.", "At Au3 the isomer shift comes out as +2.82 mm/s.", "At Au4 the isomer shift comes out as +3.54 mm/s.", "At Au5 the isomer shift comes out as +3.13 mm/s.", "By Löwdin's projections in the DFT code, Au3's d orbitals hold 9.74 electrons, and dxy + dx²−y² − (dxz + dyz)/2 − dz² is −0.02, with z along the axis of Vzz; Au4's d orbitals hold 9.67 electrons, and dxy + dx²−y² − (dxz + dyz)/2 − dz² is −0.02, with z along the axis of Vzz; Au5's d orbitals hold 9.75 electrons, and dxy + dx²−y² − (dxz + dyz)/2 − dz² is 0.00, with z along the axis of Vzz. These counts move charge from anions to cations, so they compare only between sites with like neighbours, and to about 0.03 electron. A positive imbalance makes Vzz more positive, but uneven p orbitals, which aren't counted, often outweigh it.", "The isomer shift is against a source in Pt, from the density at the nucleus by a straight line that is fitted to the measured shifts of 12 sites. It misses those by nearly a fifth of their range, so the shift isn't given as a value."]}, "run_times": {"this_property": ["r²SCAN single point with electric field gradients (10 atoms, 1,620 k-points): 2.8 min on 4 vCPUs (Intel Xeon).", "r²SCAN single point with electric field gradients on a coarser k-mesh as a check (10 atoms, 768 k-points): 48 s on 4 vCPUs (Intel Xeon).", "r²SCAN single point (10 atoms, 384 k-points): 70 s on 4 vCPUs (Intel Xeon).", "Together these used 19 vCPU-minutes."]}}